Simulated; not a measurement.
{"reaction": "BMe3(NHMe2) → BMe3 + HNMe2", "what": "Loss of NHMe2 from (dimethylamine)trimethylboron as a neutral molecule, in the gas", "ligands": {"Me": "methyl", "NHMe2": "dimethylamine"}, "about": "Each species is calculated as one uncharged molecule in vacuum, in its lowest form found, whatever its form in a real solid, liquid or vapour. Molecules are chosen to fill series, and some have never been made.", "series": ["Loss of NHMe2 from MMe3(NHMe2) as a neutral molecule, in the gas", "Loss of L from BMe3L as a neutral molecule, in the gas", "Loss of NHMe2 from B(NHMe2)Z3 as a neutral molecule, in the gas"], "method": {"program": "The DFT code, in Gaussian basis sets, with all electrons and scalar relativity (X2C).", "structures": "Shapes, conformers and spins were searched with the learned potential OrbMol-v2. The lowest few of each spin were then relaxed in PBE0-D3(BJ), which also gave the harmonic vibrations. That used x2c-TZVPPall on C and H, and the energies' basis on other atoms.", "energies": "Single points on those structures, each with a search for lower electronic states, in x2c-TZVPPall (quadruple zeta from K on) with added diffuse functions, and with no counterpoise correction. Open shells are unrestricted, and so is a singlet where that lowers it. Each species has the spin that is lowest in ωB97M-V, which is the main method. ωB97M(2) is a double hybrid.", "CCSD(T)": "On restricted Hartree–Fock orbitals, in x2c-TZVPPall, plus MP2's change on going to x2c-QZVPPall with added diffuse functions. Hf to Hg instead have cc-pwCVTZ-PP and cc-pwCVQZ-PP, with core potentials. The valence is correlated, with any shells just under it, and the rest is frozen. It isn't extrapolated to a complete basis.", "thermal_terms": "An ideal gas at 1 bar, of rigid rotors with PBE0-D3(BJ)'s unscaled harmonic vibrations. The entropy of modes under about 100 cm⁻¹ is damped by Grimme's formula. Only one conformer counts, so entropies and free energies of floppy molecules are rough. All the methods share these terms, and the spin–orbit shift.", "charges_and_bond_orders": "Intrinsic charges and spin populations come from the DFT code's own form of intrinsic atomic orbitals, and bond orders are Wiberg–Mayer indices in similar orbitals.", "spin_orbit_coupling": "Only degenerate radicals' first-order lowering is counted, from their PBE0 orbitals, or for a free atom from the DFT code's built-in PBE atom."}, "check_against_measurements": "On 25 measured binding enthalpies of neutral ligands (mostly CO on transition metals, and amines and ethers on group 13), ωB97M-V is off by a mean of 13 kJ/mol (12%), and misses the marks that were set beforehand. Its changes between like molecules are 52% off, and 23 of the 27 clear ones have the right sign. The other methods' mean errors are PBE0-D3(BJ) 14% (a miss), r²SCAN-D4 17% (a miss), ωB97M(2) 27% (a miss), CCSD(T) 9.9% on 18. CCSD(T)'s leaves out 2 cases with a free Cu atom or opposed spins, withheld by a rule made after this check showed that such values can be far off.", "check_of_the_search": "Of 139 random reactions that were searched again, with 2.5 times the effort and other random starts, 0 of 263 species and 2 of 32 saddles came out over 4 kJ/mol lower. The largest fall in a barrier was 41 kJ/mol (13%). The reaction enthalpies moved by a mean of 0.1 kJ/mol (0.04%). That leaves out 1 whose repeat hadn't ended.", "products_less_reactants": {"enthalpy_at_298_K_kJ_per_mol": {"ωB97M-V": 76.8, "PBE0-D3(BJ)": 77.8, "r²SCAN-D4": 74.2, "ωB97M(2)": 82.1, "CCSD(T)": 85.5}, "agreement": "The 5 values agree on its sign. They span 11 kJ/mol, or 15% of ωB97M-V's.", "its_parts_kJ_per_mol": {"ωB97M-V electronic energy": 89.8, "spin–orbit shift": 0.0, "PBE0-D3(BJ) zero-point energy": -18.2, "heating to 298 K": 5.3}, "PBE0-D3(BJ)_entropy_at_298_K_J_per_mol_K": 196, "ωB97M-V_Gibbs_energy_at_1_bar_kJ_per_mol": {"298 K": 18, "500 K": -20, "700 K": -57}, "D3(BJ)_dispersion's_part_of_PBE0's_value_kJ_per_mol": 19.6}, "the_broken_bond_in_PBE0-D3(BJ)": {"ligand": "NHMe2", "distances_Å": {"B–N": 1.688}, "bond_order": 0.66, "relaxed_force_constant_N_per_m": 136, "ligand's_intrinsic_charge_e": 0.44, "ligand's_Bader_charge_e": 0.08, "electronic_energy_to_part_the_unrelaxed_fragments_kJ_per_mol": 177, "their_relaxation_afterwards_kJ_per_mol": {"the rest": -83, "the ligand": -4}}, "ceilings_on_the_rate": {"method": "A rough ceiling, as no path was searched: the equilibrium constant, times the rate at which the two products would rejoin if every collision of hard spheres 5 Å across did so, and at most kT/h. A barrier to rejoining, a change of spin or the need to line up makes the real rate lower, perhaps by powers of ten. It's the forward rate alone, in the high-pressure limit, so a small molecule at a reactor's pressure can be far slower, and a surface far faster. The rates aren't checked against measurements, and an error of 10 kJ/mol changes one 8-fold at 300 °C. The methods share their entropies, whose error can be tenfold too, and isn't in the spread.", "200 °C": {"log10_of_the_rate_per_s": {"ωB97M-V": 11.5, "PBE0-D3(BJ)": 11.4, "r²SCAN-D4": 11.8, "ωB97M(2)": 10.9, "CCSD(T)": 10.6}, "spread_across_methods_in_powers_of_ten": 1.3, "in_ωB97M-V": {"set_by": "the products' parting", "ΔH_kJ_per_mol": 76, "log10_of_the_prefactor_of_exp(−ΔH/RT)_per_s": 19.9}}, "300 °C": {"log10_of_the_rate_per_s": {"ωB97M-V": 12.9, "PBE0-D3(BJ)": 12.8, "r²SCAN-D4": 13.1, "ωB97M(2)": 12.4, "CCSD(T)": 12.1}, "spread_across_methods_in_powers_of_ten": 1.0, "at the cap that kT/h sets": ["r²SCAN-D4"], "in_ωB97M-V": {"set_by": "the products' parting", "ΔH_kJ_per_mol": 75, "log10_of_the_prefactor_of_exp(−ΔH/RT)_per_s": 19.7}}, "400 °C": {"log10_of_the_rate_per_s": {"ωB97M-V": 13.1, "PBE0-D3(BJ)": 13.1, "r²SCAN-D4": 13.1, "ωB97M(2)": 13.1, "CCSD(T)": 13.1}, "spread_across_methods_in_powers_of_ten": 0.0, "at the cap that kT/h sets": ["ωB97M-V", "PBE0-D3(BJ)", "r²SCAN-D4", "ωB97M(2)"]}}, "species": [{"species": "BMe3(NHMe2)", "name": "(dimethylamine)trimethylboron", "formula": "C5H16BN", "spin": "singlet", "starts_relaxed": {"by the learned potential": 40, "by DFT, until clearly higher": 1}, "in_PBE0-D3(BJ)": {"bonds_to_the_centre": [{"ligand": "Me", "count": 3, "distances_Å": {"B–C": 1.621}, "bond_order": 0.95, "relaxed_force_constant_N_per_m": 299, "ligand's_intrinsic_charge_e": -0.21}, {"ligand": "NHMe2", "count": 1, "distances_Å": {"B–N": 1.688}, "bond_order": 0.66, "relaxed_force_constant_N_per_m": 136, "ligand's_intrinsic_charge_e": 0.44}], "angles_degrees": {"C–B–C": [111, 113], "C–B–N": [105, 108]}, "centre's_charge_e": {"intrinsic": 0.18, "Bader": 1.95}, "dipole_moment_D": 4.55, "highest_filled_level_eV": -7.29, "orbital_gap_eV": 6.83, "zero_point_energy_kJ_per_mol": 556.7, "entropy_at_298_K_J_per_mol_K": 398, "strongest_harmonic_infrared_bands_[cm⁻¹,km/mol]": [[1011, 95], [1317, 100], [2996, 97], [3063, 154], [3095, 84]], "atoms_Å": "B 0.000 0.000 0.000; C -0.352 1.185 -1.048; H 0.317 1.104 -1.910; H -0.195 2.195 -0.643; H -1.370 1.152 -1.454; C -0.487 -1.457 -0.500; H -1.551 -1.517 -0.758; H -0.270 -2.273 0.198; H 0.054 -1.701 -1.419; C 1.565 0.040 0.422; H 1.862 0.969 0.928; H 2.176 -0.012 -0.484; H 1.893 -0.793 1.053; C -0.581 -0.520 2.532; N -0.847 0.387 1.408; C -2.292 0.548 1.212; H 0.489 -0.569 2.712; H -0.940 -1.513 2.267; H -1.095 -0.180 3.433; H -0.463 1.297 1.647; H -2.472 1.291 0.441; H -2.778 0.853 2.142; H -2.707 -0.405 0.887"}}, {"species": "BMe3", "name": "trimethylborane", "formula": "C3H9B", "spin": "singlet", "starts_relaxed": {"by the learned potential": 16, "by DFT, until clearly higher": 1}, "in_PBE0-D3(BJ)": {"bonds_to_the_centre": [{"ligand": "Me", "count": 3, "distances_Å": {"B–C": 1.568}, "bond_order": 1.03, "relaxed_force_constant_N_per_m": 368, "ligand's_intrinsic_charge_e": -0.14}], "angles_degrees": {"C–B–C": [120]}, "centre's_charge_e": {"intrinsic": 0.41, "Bader": 2.01}, "dipole_moment_D": 0.0, "highest_filled_level_eV": -8.5, "orbital_gap_eV": 8.29, "zero_point_energy_kJ_per_mol": 295.4, "entropy_at_298_K_J_per_mol_K": 322, "strongest_harmonic_infrared_bands_[cm⁻¹,km/mol]": [[985, 27], [1180, 108], [1324, 262], [3081, 29], [3124, 89]], "atoms_Å": "B 0.000 0.000 0.000; C 1.081 -0.205 -1.118; H 1.787 0.635 -1.079; H 0.628 -0.141 -2.113; H 1.655 -1.131 -1.052; C -0.105 -1.022 1.185; H 0.853 -1.059 1.718; H -0.892 -0.817 1.913; H -0.245 -2.036 0.796; C -0.974 1.227 -0.068; H -1.012 1.754 0.891; H -1.993 0.848 -0.220; H -0.764 1.949 -0.860"}}, {"species": "HNMe2", "name": "dimethylamine", "formula": "C2H7N", "smiles": "CNC", "spin": "singlet"}], "run_times": ["search over shapes, conformers and spins, with the learned potential OrbMol-v2, 3 runs (10 to 23 atoms): 16 to 97 s each on 4 vCPUs (AMD EPYC).", "PBE0-D3(BJ) relaxations and vibrations, in the DFT code (23 atoms): 68 s on 8 vCPUs (AMD EPYC).", "single points in four functionals, with PBE0's charges and bond orders, in the DFT code (23 atoms): 94 s on 8 vCPUs (AMD EPYC).", "PBE0-D3(BJ) relaxations and vibrations, in the DFT code, 2 runs (10 to 13 atoms): 17 to 20 s each on 4 vCPUs (AMD EPYC).", "single points in four functionals, with PBE0's charges and bond orders, in the DFT code, 2 runs (10 to 13 atoms): 28 to 42 s each on 4 vCPUs (AMD EPYC).", "CCSD(T) in a triple-zeta basis, and MP2 in a quadruple-zeta one, in the DFT code (23 atoms): 362 s on 16 vCPUs (AMD EPYC).", "CCSD(T) in a triple-zeta basis, and MP2 in a quadruple-zeta one, in the DFT code, 2 runs (10 to 13 atoms): 11 to 21 s each on 8 vCPUs (AMD EPYC).", "PBE0-D3(BJ) single points of the two unrelaxed fragments, in the DFT code (13 atoms): 9 s on 4 vCPUs (AMD EPYC)."]}